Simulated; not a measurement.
{"formula": "Ag2F5", "space_group": "C2/m", "property": "Bader charges", "method": {"name": "r²SCAN, with Bader's analysis of the density", "program": "our DFT code", "known_error": "In our tests on over 100 crystals, our DFT code's and VASP's mean charges of an element differed by 0.01 e in the median, and by about 0.3 e at most, in perchlorates, where our DFT code's match a calculation with all the electrons."}, "notes": ["Sites are numbered by element in the order of the structure's list, and are given only where an element's atoms differ by 0.05 e or more.", "A Bader charge is not an oxidation state: in a salt it's usually smaller, and in an alloy it also counts how the atoms share the space.", "Our own script averages the atoms' charges, and gives any maximum of the density on a bond between two like atoms of a non-metal or metalloid to those atoms.", "The remaining notes are on the crystal's structure and ground state.", "r²SCAN can choose the wrong magnetic order, or give one to a crystal that really has none."], "caution": "The crystal's structure or ground state is in some doubt; see the notes after the results.", "values": {"mean_charges_e": {"Ag": 1.44, "F": -0.58}, "charges_of_unlike_sites_e": {"Ag1": 1.5, "Ag2": 1.52, "Ag3": 1.37}, "mean_basin_volumes_Å3": {"Ag": 14.9, "F": 13.9}}, "structure": {"cell": {"a": 7.89, "b": 12.717, "c": 4.899, "beta": 125.93}, "sites": [["Ag", "2a", 0, 0, 0], ["Ag", "2b", 0, 0.5, 0], ["Ag", "4f", 0.25, 0.25, 0.5], ["F", "4g", 0, 0.1532, 0], ["F", "4h", 0, 0.2863, 0.5], ["F", "4i", 0.2985, 0, 0.2865], ["F", "8j", 0.2166, 0.39, 0.2305]], "relaxed_in": "r²SCAN", "starting_structure": "a calculated one from the Alexandria database"}, "ground_state": {"method": "r²SCAN", "program": "our DFT code", "energy_above_hull_meV_per_atom": 0, "magnetic_order": "antiferromagnetic"}, "notes_on_the_results": {"notes": ["The remaining notes are on the crystal's structure and ground state.", "The crystal's relaxation began in space group P-1 with 14 atoms in the primitive cell, and ended within 0.03 Å of the higher symmetry of space group C2/m.", "Without a U, the gap in r²SCAN of a compound with moments on an open d shell can be several times too narrow."]}, "run_times": {"this_property": ["Our DFT code, r²SCAN single point with Bader charges (28 atoms, 105 k-points, spin-polarised): 58 s on 16 vCPUs (AMD EPYC)."]}}